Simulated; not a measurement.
{"title": "an adsorbed WF₃ taking F from the terrace, and leaving as WF₄, on W(110) with 1 F on the cell's terrace", "sort": "a metal adatom's uptake of a ligand, and its desorption", "process": "chemical etching, by neutral molecules or atoms in a vacuum, with no ions, light or solvent", "equation": "*WF₃ + *F → WF₄(g)", "notation": "A star marks an atom or group that is bound to the metal, and (g) one molecule in the gas. The adatom is written with every ligand that touches it, whether or not that also touches the terrace.", "surface": "W(110), with one W adatom as *WF₃, and 1 further F on the terrace in each cell (0.9 per nm²). A learned potential relaxed 240 arrangements, and DFT 3 of the lowest that have just those ligands on the adatom, a further F near it and a whole terrace. The lowest that kept those ligands and the terrace in DFT is used, and another form may be lower.", "series": [{"series": "A metal's adatom takes a ligand from the terrace and desorbs (the element that it takes: F; the atoms of that element that it already has: 3; its other ligands, which are O atoms: 0; the atoms of that element on the cell's terrace: 1)", "what_changes": "the metal and its face", "here": "W on W(110)"}, {"series": "A metal's adatom takes a ligand from the terrace and desorbs (the metal and its face: W on W(110); the atoms of that element that it already has: 3; its other ligands, which are O atoms: 0; the atoms of that element on the cell's terrace: 1)", "what_changes": "the element that it takes", "here": "F"}, {"series": "A metal's adatom takes a ligand from the terrace and desorbs (the metal and its face: W on W(110); the element that it takes: F; its other ligands, which are O atoms: 0; the atoms of that element on the cell's terrace: 1)", "what_changes": "the atoms of that element that it already has", "here": 3}, {"series": "A metal's adatom takes a ligand from the terrace and desorbs (the metal and its face: W on W(110); the element that it takes: F; the atoms of that element that it already has: 3; the atoms of that element on the cell's terrace: 1)", "what_changes": "its other ligands, which are O atoms", "here": 0}, {"series": "A metal's adatom takes a ligand from the terrace and desorbs (the metal and its face: W on W(110); the element that it takes: F; the atoms of that element that it already has: 3; its other ligands, which are O atoms: 0)", "what_changes": "the atoms of that element on the cell's terrace", "here": 1}], "method": {"slab": "The slab was cut from the bulk crystal, with 4 atomic layers. The lowest 2 are held at the bulk's places. For this record DFT relaxed all but the 32 held atoms of the slab's 69 (W₆₅F₄), in a periodic cell of 10.95 by 10.95 Å at 109° (1.13 nm²) that is 22.5 Å high.", "dft": "Plane-wave PAW DFT, with a cutoff of 570 eV (around which the plane waves fade out), a 3×3 mesh of k-points centred on Γ, Gaussian smearing of 0.2 eV and a dipole correction. Each gas is one molecule in a box, at the same cutoff. Structures were converged on r²SCAN+rVV10's own forces, to 0.03 eV/Å unless a doubt says otherwise, by our optimiser, in which a learned potential only chooses the next point. Each energy is then a single point with a search for lower electronic states, magnetic ones included. The values in rev-vdW-DF2 and RPBE are such single points on r²SCAN+rVV10's structures, and not those methods' own minima or saddles. RPBE has no dispersion term, so can put a state that dispersion binds, as it does a large adsorbed molecule, far too high.", "search": "Paths were searched with the potential PET-MAD (PET-MAD-S 1.6, learned from r²SCAN without spin), with D3(BJ) added. From 2 choices of reacting atoms it relaxed 97 poses with the bonds half made, tried to climb from 8 of them to saddles, and drove the bonds from 10 other starts, and found 10 paths, repeats included. The choices were of these sorts: with F pulled along the terrace; with F pulled off the terrace. 4 of the lowest paths were then tried in DFT. The record gives the lowest, preferring those without side reactions. Each saddle has a negative curvature in DFT, and was followed down on both sides. A lower path, or another reaction altogether, may exist. Beside those counts, a second search from 24 new starts, with another learned potential, offered DFT two further paths. A further search with the first potential set a terrace's F down all around the group, and pulled it in from 6 places where it came to rest. That gave no path, or none that looked clearly better, for DFT to follow. The path leaves out a move of over 1 Å on the terrace. So a learned potential tried 259 hops, turns and uptakes, in search of a whole route, with any minima that the terrace's symmetry or an exchange of like atoms relates taken as one. DFT sized 1 route, by a few steps of relaxation at new minima, and across the proposed modes of new saddles.", "zero_point_terms": "They are harmonic, from the vibrations of 9 atoms at and around the reacting bonds, with all the others held.", "warnings": "The optimiser's points go through the program's interface for dynamics, which can warn of a trajectory's energy whenever the search jumps to an unrelated structure. A real change of electronic state at a given structure shows against its single point, and is then listed as a doubt."}, "known_errors": ["This sort of step hasn't been checked against measurements. In a related check of 14 measured bonds of H, O, Cl and I atoms to metals, r²SCAN+rVV10 overbound by a mean 12% (28% in the four with a halogen), where RPBE erred by 5%.", "In 25 such steps whose site and path were searched again, from other seeds and harder, the barrier moved by a mean 0.09 eV (16%). It fell by 0.1 to 0.2 eV in four, and rose by 0.1 to 0.5 eV in six. ", "Energies are electronic ones, extrapolated to no smearing, with no zero-point, thermal or entropy terms and no spin–orbit coupling. They hold for this slab and coverage, and the slab's size wasn't varied for this case.", "The adatom stands for one that a step edge, an ion or earlier etching has supplied, and the cost of making it isn't included. Real metals often etch through a thicker reacted layer, or as dimers and trimers, which weren't calculated."], "doubts": ["Some of these results are doubtful; see the notes after them."], "reacting_bonds": {"mechanism_searched": "The adatom binds one more F, which may also stay bound to the terrace. The path ends at the adsorbed WF₄, if that has a minimum, and the desorption is then given only as an energy.", "bonds_to_form": ["W65–F69"], "bonds_free_to_break_or_stay": ["W50–F69"]}, "outcome": "Two saddles were found on the path. The step's largest rise is from the surface before the step to the products apart. At the path's end the new ligand is on 1 terrace atom.", "values": [{"quantity": "barrier", "definition": "The energy of saddle 2 less that of the surface before the step. It's the path's largest rise from a minimum to a later saddle.", "eV": {"r²SCAN+rVV10": 1.06, "rev-vdW-DF2": 0.97, "RPBE": 1.02}, "agreement": "The slab's 2 methods with dispersion span 0.09 eV, or 8% of r²SCAN+rVV10's value.", "zero_point_term_to_add_eV": {"r²SCAN+rVV10": -0.02}}, {"quantity": "reverse barrier", "definition": "The energy of saddle 2 less that of the path's end. It's the largest such rise on the way back from the path's end, from a minimum that has the new bond, and before any clearly lower one that lacks it.", "eV": {"r²SCAN+rVV10": 0.74, "rev-vdW-DF2": 0.68, "RPBE": 0.74}, "agreement": "The slab's 2 methods with dispersion span 0.06 eV, or 8% of r²SCAN+rVV10's value.", "zero_point_term_to_add_eV": {"r²SCAN+rVV10": -0.03}}, {"quantity": "largest rise", "definition": "Each method's own largest rise from one state to a later one, between the reactants and the products, among the states that it calculated. In r²SCAN+rVV10 it's from the surface before the step to the products apart.", "eV": {"r²SCAN+rVV10": 5.16, "rev-vdW-DF2": 4.59, "RPBE": 3.41}, "agreement": "The slab's 2 methods with dispersion span 0.57 eV, or 11% of r²SCAN+rVV10's value.", "zero_point_term_to_add_eV": {"r²SCAN+rVV10": -0.02}}, {"quantity": "reaction energy", "definition": "The energy of the products apart less that of the surface before the step. It's negative where the step releases energy. The surface after was relaxed from this path's end, and may not be in its lowest form.", "eV": {"r²SCAN+rVV10": 5.16, "rev-vdW-DF2": 4.59, "RPBE": 3.41}, "agreement": "The slab's 2 methods with dispersion agree on the sign, and span 0.57 eV, or 11% of r²SCAN+rVV10's value. RPBE, without dispersion, has the same sign as r²SCAN+rVV10.", "zero_point_term_to_add_eV": {"r²SCAN+rVV10": -0.02}}, {"quantity": "reaction energy before anything leaves", "definition": "The energy of the path's end less that of the surface before the step. The path's end may not be the adsorbed product's lowest form.", "eV": {"r²SCAN+rVV10": 0.32, "rev-vdW-DF2": 0.29, "RPBE": 0.28}, "agreement": "The slab's 2 methods with dispersion agree on the sign, and span 0.03 eV, or 9% of r²SCAN+rVV10's value. RPBE, without dispersion, has the same sign as r²SCAN+rVV10.", "zero_point_term_to_add_eV": {"r²SCAN+rVV10": 0.01}}, {"quantity": "desorption energy of what leaves", "definition": "The energy of the products apart less that of the path's end. It includes the surface's relaxation afterwards, and no barrier to it was searched for. The path's end may not be the adsorbed product's lowest form.", "eV": {"r²SCAN+rVV10": 4.84, "rev-vdW-DF2": 4.3, "RPBE": 3.13}, "agreement": "The slab's 2 methods with dispersion agree on the sign, and span 0.54 eV, or 11% of r²SCAN+rVV10's value. RPBE, without dispersion, has the same sign as r²SCAN+rVV10.", "zero_point_term_to_add_eV": {"r²SCAN+rVV10": -0.03}}], "rate_constants": {"about": "log₁₀ of rates in s⁻¹ over one saddle at one site, by harmonic transition-state theory. Each takes its method's energies, and r²SCAN+rVV10's quantum vibrations of the atoms that the zero-point terms cover, with those under 50 cm⁻¹ raised to that. The spread is that of the methods with dispersion. It isn't the whole error, since tunnelling, other paths, anharmonic motion and the other atoms' entropy are left out. None is given where a barrier is too low for the theory, or from a molecule that the method binds by under 3kT. They haven't been checked against measurements, and aren't rates of growth or etching.", "tables": [{"of": "From the surface before the step over saddle 2. The products lie above this saddle, so the whole step can be far slower.", "rates": [{"celsius": 25, "log10_per_second": {"r²SCAN+rVV10": -4.9, "rev-vdW-DF2": -3.4, "RPBE": -4.1}, "spread_in_decades": 1.5}, {"celsius": 250, "log10_per_second": {"r²SCAN+rVV10": 2.8, "rev-vdW-DF2": 3.7, "RPBE": 3.2}, "spread_in_decades": 0.9}, {"celsius": 600, "log10_per_second": {"r²SCAN+rVV10": 6.9, "rev-vdW-DF2": 7.4, "RPBE": 7.1}, "spread_in_decades": 0.5}]}, {"of": "Backwards from the path's end over saddle 2.", "rates": [{"celsius": 25, "log10_per_second": {"r²SCAN+rVV10": 0.6, "rev-vdW-DF2": 1.7, "RPBE": 0.6}, "spread_in_decades": 1.1}, {"celsius": 250, "log10_per_second": {"r²SCAN+rVV10": 5.9, "rev-vdW-DF2": 6.5, "RPBE": 5.9}, "spread_in_decades": 0.6}, {"celsius": 600, "log10_per_second": {"r²SCAN+rVV10": 8.8, "rev-vdW-DF2": 9.1, "RPBE": 8.8}, "spread_in_decades": 0.3}]}]}, "notes": ["Where two minima follow each other on the path, the saddle between them wasn't located. They can differ in conformation or in bonding.", "A separate search found no form of the adsorbed product that lies more than 0.05 eV below the path's end in r²SCAN+rVV10."], "states": {"about": "All of these are r²SCAN+rVV10's, unless a key names another method. An atom's number is its place in the cell, and a bonded neighbour is any atom within about 1.3 times the sum of the covalent radii, which at a saddle can be a mere contact. Energies count from the surface before the step, with any arriving gas far away. An imaginary wavenumber is from DFT's curvature along a direction that the optimiser's model gave, so its size is a lower limit. Where a molecule has no bound empty level, its LUMO is a state of its box. A d band's centre is taken from 10 eV below the Fermi level to 5 eV above. The dipole is the whole cell's, and is positive where its positive end is on top.", "in_order": [{"state": "the surface before the step", "is": "a minimum", "energy_eV": 0.0, "lengths_Å": {"W65–F69": 4.08, "W50–F69": 2.12}, "bonded_neighbours_Å": {"W50": "F69 2.12, 10 W at 2.69 to 3.20", "W65": "F66 1.90, F68 2.01, F67 2.01, W53 2.57, W52 2.59, W49 2.87, W56 2.89", "F69": "W54 2.10, W50 2.12"}, "bader_charges_e": {"W50": 0.24, "W65": 1.25, "F69": -0.72}, "work_function_eV": 5.63, "d_band_centres_from_the_fermi_level_eV": {"W50": -0.24, "W65": -0.32}, "dipole_e_Å": -0.34}, {"state": "the path's start", "is": "a minimum", "energy_eV": 0.0, "lengths_Å": {"W65–F69": 4.08, "W50–F69": 2.12}}, {"state": "saddle 1", "is": "a saddle", "energy_eV": 0.22, "lengths_Å": {"W65–F69": 3.99, "W50–F69": 2.84}, "angles_deg": {"W50–F69–W65": 96}, "imaginary_wavenumber_per_cm": 106, "bonded_neighbours_Å": {"W50": "10 W at 2.66 to 3.20", "W65": "F66 1.90, F68 2.01, F67 2.01, W53 2.57, W52 2.58, W49 2.88, W56 2.89", "F69": "W54 1.92"}, "bader_charges_e": {"W50": 0.03, "W65": 1.26, "F69": -0.68}, "work_function_eV": 5.7, "dipole_e_Å": -0.39}, {"state": "intermediate 1", "is": "a minimum", "energy_eV": 0.18, "lengths_Å": {"W65–F69": 3.89, "W50–F69": 3.38}}, {"state": "intermediate 2", "is": "a minimum", "energy_eV": 0.16, "lengths_Å": {"W65–F69": 4.26, "W50–F69": 4.44}, "other_bonds_since_the_reactants": "W58–F69 formed"}, {"state": "saddle 2", "is": "a saddle", "energy_eV": 1.06, "lengths_Å": {"W65–F69": 2.46, "W50–F69": 4.0}, "angles_deg": {"W50–F69–W65": 103}, "imaginary_wavenumber_per_cm": 220, "bonded_neighbours_Å": {"W50": "10 W at 2.67 to 3.17", "W65": "F66 1.88, F67 1.98, F68 2.04, F69 2.46, W52 2.53, W53 2.71, W56 2.93, W49 2.95", "F69": "W53 2.13, W54 2.38, W65 2.46"}, "bader_charges_e": {"W50": -0.03, "W65": 1.38, "F69": -0.74}, "work_function_eV": 5.22, "dipole_e_Å": -0.08, "other_bonds_since_the_reactants": "W53–F69 formed"}, {"state": "the path's end", "is": "a minimum", "energy_eV": 0.32, "lengths_Å": {"W65–F69": 1.99, "W50–F69": 4.95}, "bonded_neighbours_Å": {"W50": "10 W at 2.67 to 3.16", "W65": "F66 1.86, F67 1.97, F68 1.98, F69 1.99, W52 2.52, W53 2.90, W49 3.03, W56 3.03", "F69": "W65 1.99, W53 2.12"}, "bader_charges_e": {"W50": -0.05, "W65": 1.66, "F69": -0.7}, "work_function_eV": 4.98, "dipole_e_Å": 0.06, "other_bonds_since_the_reactants": "W53–F69 formed, and W54–F69 parted"}, {"state": "the surface after the step", "is": "a minimum", "bonded_neighbours_Å": {"W50": "10 W at 2.68 to 3.16"}, "bader_charges_e": {"W50": -0.06}, "work_function_eV": 4.99, "dipole_e_Å": 0.06}, {"state": "the leaving gas", "is": "a molecule of WF₄", "lengths_Å": {"W65–F69": 1.82}, "bonded_neighbours_Å": {"W65": "F68 1.82, F69 1.82, F67 1.82, F66 1.82", "F69": "W65 1.82"}, "bader_charges_e": {"W65": 2.45, "F69": -0.61}, "homo_lumo_gap_eV": {"r²SCAN+rVV10": 2.08}}]}, "structures": {"about": "Positions in Å of the reacting groups and the atoms that hold them, with the vacuum along +z. The minima and saddles are r²SCAN+rVV10's. The slab is periodic in its plane, so two bonded atoms may be printed a cell apart.", "the path's start": "W49 3.64 5.08 12.74; W50 2.72 7.77 12.71; W52 4.54 2.53 12.63; W53 6.42 5.21 12.63; W54 5.50 7.75 12.70; W56 7.28 2.60 12.78; W65 5.47 3.89 14.62; F66 5.46 3.93 16.51; F67 3.83 5.04 14.85; F68 7.10 2.76 14.90; F69 4.13 7.74 14.30", "saddle 1": "W49 3.64 5.11 12.74; W50 2.70 7.75 12.65; W52 4.53 2.53 12.63; W53 6.42 5.20 12.62; W54 5.49 7.76 12.80; W56 7.28 2.60 12.78; W65 5.46 3.89 14.61; F66 5.44 3.89 16.51; F67 3.84 5.05 14.86; F68 7.09 2.75 14.89; F69 4.79 7.82 14.58", "saddle 2": "W49 3.61 5.14 12.72; W50 2.73 7.73 12.64; W52 4.54 2.56 12.65; W53 6.48 5.21 12.62; W54 5.46 7.75 12.70; W56 7.29 2.62 12.80; W65 5.38 3.83 14.67; F66 4.89 2.67 16.07; F67 3.82 5.03 14.90; F68 7.12 2.78 14.92; F69 5.96 6.20 14.43", "the path's end": "W49 3.65 5.16 12.76; W50 2.75 7.74 12.64; W52 4.54 2.56 12.61; W53 6.43 5.23 12.67; W54 5.47 7.78 12.62; W56 7.30 2.58 12.76; W65 5.29 3.61 14.78; F66 4.43 2.39 15.89; F67 3.86 4.95 15.00; F68 7.03 2.71 15.00; F69 6.44 5.23 14.79"}, "notes_on_the_results": {"doubts": ["The single point of the leaving gas has a force of 0.16 eV/Å, where the run that made its structure had 0.01."]}, "run_times": ["search for an adatom's site with the learned potential PET-MAD and D3(BJ), 2 runs (69 atoms): 273 to 667 s each on 16 vCPUs (AMD EPYC, Intel Xeon).", "r²SCAN+rVV10 relaxation, with the learned potential PET-MAD choosing the steps, 8 runs (64 to 69 atoms): 136 to 760 s each on 16 vCPUs (AMD EPYC).", "r²SCAN+rVV10 single point, with a search for lower electronic states, 14 runs (64 to 69 atoms): 637 to 989 s each on 16 vCPUs (AMD EPYC).", "r²SCAN+rVV10 relaxations of a molecule in the DFT code, from several shapes and spins (5 atoms): 624 s on 8 vCPUs (AMD EPYC).", "search for the step's paths with the learned potential PET-MAD and D3(BJ) (69 atoms): 1,536 s on 16 vCPUs (AMD EPYC).", "starts for a second search with the learned potential PET-MAD and D3(BJ) (69 atoms): 202 s on 8 vCPUs (Intel Xeon).", "searches for saddles and their ends with a learned potential, and not DFT, 6 runs (69 atoms): 88 to 187 s each on one shared H100.", "single points on a second search's paths with the learned potential PET-MAD and D3(BJ) (69 atoms): 108 s on 4 vCPUs (AMD EPYC).", "r²SCAN+rVV10 search for saddles and their ends in the DFT code, with the learned potential PET-MAD choosing the steps (69 atoms): 5,867 s on 16 vCPUs (AMD EPYC).", "r²SCAN+rVV10 relaxation of a molecule in the DFT code, with the learned potential PET-MAD choosing the steps, 2 runs (5 atoms): 25 to 32 s each on 8 vCPUs (AMD EPYC).", "r²SCAN+rVV10 single point of a molecule in the DFT code, with a search for lower electronic states, 2 runs (5 atoms): 170 to 237 s each on 8 vCPUs (AMD EPYC).", "rev-vdW-DF2 single point of a molecule in the DFT code, with a search for lower electronic states (5 atoms): 23 s on 8 vCPUs (AMD EPYC).", "RPBE single point of a molecule in the DFT code, with a search for lower electronic states (5 atoms): 14 s on 8 vCPUs (AMD EPYC).", "rev-vdW-DF2 single point, with a search for lower electronic states, 2 runs (69 atoms): 332 to 409 s each on 16 vCPUs (AMD EPYC).", "RPBE single point, with a search for lower electronic states, 2 runs (69 atoms): 341 to 388 s each on 16 vCPUs (AMD EPYC).", "rev-vdW-DF2 single points on 4 structures in the DFT code, with a search for lower electronic states (69 atoms): 1,463 s on 16 vCPUs (AMD EPYC).", "RPBE single points on 4 structures in the DFT code, with a search for lower electronic states (69 atoms): 1,876 s on 16 vCPUs (AMD EPYC).", "r²SCAN+rVV10 force constants by finite differences in the DFT code, 5 runs (64 to 69 atoms): 697 to 2,788 s each on 16 vCPUs (AMD EPYC, Intel Xeon).", "r²SCAN+rVV10 force constants by finite differences in the DFT code (5 atoms): 84 s on 8 vCPUs (AMD EPYC).", "search for paths from an adatom's other sides with the learned potential PET-MAD and D3(BJ) (69 atoms): 1,030 s on 16 vCPUs (Intel Xeon).", "relaxations with a learned potential, and not DFT (69 atoms): 1 s on one shared H100.", "r²SCAN+rVV10 rough relaxation of a proposed saddle across its mode in the DFT code, with the learned potential PET-MAD choosing the steps, 2 runs (69 atoms): 118 to 166 s each on 16 vCPUs (Intel Xeon).", "r²SCAN+rVV10 rough relaxation of a proposed minimum in the DFT code, with the learned potential PET-MAD choosing the steps (69 atoms): 174 s on 16 vCPUs (AMD EPYC 9755)."]}